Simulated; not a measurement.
{"formula": "Rb2Se2O7", "space_group": "C2/c", "property": "lattice thermal conductivity", "of": {"temperature_K": 600}, "method": {"name": "the phonons' Boltzmann equation with three-phonon, four-phonon and isotope scattering, and wave-like tunnelling between branches, on forces from r²SCAN", "program": "The DFT code, phono3py 4.13 and FourPhonon 1.3, with our own scripts for the force constants", "known_error": "In our tests near 300 K, some in PBEsol, crystals that were too anharmonic for this method or had imaginary modes came out at 0.3 to 4 times the measured value."}, "notes": ["The crystal is taken as perfectly ordered, and any mixing of its elements on one kind of site, as in a solid solution, would usually lower the conductivity, and greatly if their masses differ widely.", "An element's sites are numbered in the order in which the structure lists them.", "Wavevectors q are in the reciprocal axes of the conventional cell.", "The remaining notes are on the crystal's structure and ground state.", "The gap in r²SCAN is typically 20 to 30% too narrow, by our tests."], "caution": "Some of these results are doubtful; see the notes after them.", "values": {"conductivity_W_per_m_K": null}, "structure": {"cell": {"a": 13.161, "b": 7.807, "c": 7.807, "beta": 94.01}, "sites": [["Rb", "8f", 0.1453, 0.1457, 0.3601], ["Se", "8f", 0.1046, 0.3232, 0.8645], ["O", "4e", 0, 0.5656, 0.25], ["O", "8f", 0.0561, 0.2066, 0.0101], ["O", "8f", 0.1574, 0.2062, 0.7239], ["O", "8f", 0.1729, 0.4837, 0.9343]], "relaxed_in": "r²SCAN", "starting_structure": "a calculated one from the Materials Project"}, "ground_state": {"method": "r²SCAN", "program": "dft", "energy_above_hull_meV_per_atom": 0, "magnetic_order": "none"}, "notes_on_the_results": {"notes": ["The conductivity isn't settled, since at 600 K the calculated widths of its phonons are on average 54.8% of their frequencies, counting none as over 100%, and we trust this perturbation theory only up to 8%. Without four-phonon scattering, whose calculated rates are unsure once they are so high, the mean width would be 10.9%. The fitted force constants give no imaginary phonon.", "The solution itself came to 1.01 W/(m K), as a mean over directions. That and the figures below may be far off, and count as no values. In our tests, crystals that were too anharmonic mostly came out at 0.4 to 0.9 times their measured conductivities, but CuI at 4 times. The force constants were fitted to the forces in 70 randomly displaced supercells, with Born charges found by perturbation theory with r²SCAN.", "By direction, the solution came to 0.87 W/(m K) along a, 1.11 along b and 1.08 along c, and its principal values are 0.71, 1.11 and 1.21. The lowest lies 30° from the normal to b and c.", "The heat capacity is 2.08 MJ/(m³ K). In displacements as large as classical thermal motion's, the cubic forces are 24% of the harmonic ones. The strongest bonds set that figure, which says little of a loosely held atom. Over all the modes, most of which carry little heat, the phonons' widths are on average 54.8% of their frequencies, and would be 10.9% without four-phonon scattering. Four-phonon collisions make 71% of the scattering of those that carry the heat.", "Half of the heat is carried by phonons below 342 cm⁻¹, and nine tenths below 633, in a spectrum that reaches 985 and whose widest gap runs from 663 to 879. Half is carried by free paths of over 0.45 nm, in modes that hold 1.3% of the heat capacity. Half is carried by phonons that are faster than 1.6 km/s, and half by those that live longer than 0.23 ps. These medians follow whichever modes still carry the heat, so more scattering can raise them.", "By frequency, in steps of 100 cm⁻¹ from zero, the shares of the heat are 39, 2, 1, 36, 3, 0 and 19%, with 1% above 700. By branch, counted from the lowest at each wavevector, the first 6 carry 10, 10, 3, 5, 2 and 1%, and the other 60 together 68%.", "These are the 8 modes with the largest shares of the heat on this mesh of 294 wavevectors, each with its number of equivalent wavevectors, its frequency, speed and lifetime, and their joint share: branch 54 at q = (0, 0, 1/7), ×2, 625 cm⁻¹, 8.4 km/s, 0.19 ps, 2.4%; branch 54 at q = (1/3, 1/7, 0), ×4, 638 cm⁻¹, 5.1 km/s, 0.22 ps, 2.0%; branch 4 at q = (0, 0, 1/7), ×2, 21 cm⁻¹, 3.2 km/s, 0.61 ps, 1.9%; branch 2 at q = (0, 0, 1/7), ×2, 10 cm⁻¹, 1.8 km/s, 2.0 ps, 1.9%; branch 2 at q = (1/3, 0, 1/7), ×2, 21 cm⁻¹, 2.0 km/s, 1.5 ps, 1.9%; branch 3 at q = (0, 1/7, 0), ×2, 22 cm⁻¹, 3.5 km/s, 0.51 ps, 1.9%; branch 1 at q = (1/3, 1/7, 0), ×4, 16 cm⁻¹, 1.6 km/s, 0.97 ps, 1.6%; branch 2 at q = (1/3, 0, 0), ×2, 13 cm⁻¹, 1.7 km/s, 1.1 ps, 1.5%. The modes nearest Γ also stand for the longer waves that the mesh misses, so their shares, and those of the lowest frequencies, depend on the mesh. The four-phonon rates are sampled at random, so the lifetime and share of a mode that is scattered mostly that way can be far off.", "It would be 20% higher without four-phonon scattering, the same with one isotope of each element, and the same by relaxation times, which treat every collision as resisting the flow. Tunnelling between modes gives 96% of it, or 0.97 W/(m K), which is left out of the shares of the heat above. In grains of 100 nm, whose walls scatter every phonon, it is 1.01 W/(m K), or 100% as much. That includes 0.97 W/(m K) of tunnelling, which was calculated again with the walls' scattering added to the modes' widths. Of the heat in those grains, tunnelling aside, half is carried below 342 cm⁻¹ and nine tenths below 633, and the lowest three branches carry 23%. With tunnelling, the conductivity within such a grain is 0.87 W/(m K) along a, 1.11 along b and 1.08 along c. Tunnelling isn't calculated again for the mean values without four-phonon scattering and with one isotope of each element, but is held at 0.97 W/(m K).", "By the fitted force constants, the lowest optical mode at Γ is 18 cm⁻¹, with 38% of its kinetic energy on Rb, 35% on O (23% on O4) and 27% on Se; and the lowest mode of the waves that double the cell, at the zone-boundary point q = (1, 0, 0), is 21 cm⁻¹, with 56% of its kinetic energy on Rb, 26% on O (12% on O3 and 11% on O4) and 18% on Se. Under 40 cm⁻¹ the fit can be off by tens of cm⁻¹, and can hide a weak instability. A mode can be low because its atoms are heavy, so these shares needn't show which atom is held most loosely.", "At 600 K its phonons are strongly damped. Heat then also shifts their frequencies, which is left out, and can change the value by a third or more. The widths and the four-phonon share may be too high, and the conductivity too low, since the crystal has stiff bonds, with phonons up to 985 cm⁻¹, and where such bonds swing, as in a molecular ion, this method can overstate four-phonon scattering.", "A separate calculation of its harmonic spectrum, by frozen waves, found no imaginary mode at its own wavevectors.", "The remaining notes are on the crystal's structure and ground state.", "Learned potentials relaxed some other structures of this formula and put them higher, and DFT didn't calculate them, so one may still be lower."]}, "run_times": {"this_property": ["Drawing of randomly displaced supercells: 2 s on 4 vCPUs (AMD EPYC).", "r²SCAN single point, 74 runs: from 7 s (66 atoms, 4 k-points) to 29 s (110 atoms, 6 k-points) on 16 vCPUs (AMD EPYC), summing to 20 min.", "r²SCAN DFPT permittivity and Born charges with their ground state (22 atoms, 24 k-points, further k-points of its own for the field's response): 16 s on 16 vCPUs (AMD EPYC).", "phono3py and FourPhonon, phonon Boltzmann transport with three-phonon scattering and randomly sampled four-phonon processes, after a fit of force constants to given forces (22 atoms, 294 three-phonon q-points): 7.4 min on 16 vCPUs (AMD EPYC).", "Together these used 7.4 vCPU-hours."]}}